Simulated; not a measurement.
{"formula": "Y2NiPdO6", "space_group": "P2_1/c", "property": "magnetic ordering temperature, exchange couplings and magnons", "method": {"name": "r²SCAN+U (U = 2.4 eV on Ni) fit to collinear orders' energies, with a classical Monte Carlo", "program": "The DFT code and UppASD 6.0.2", "known_error": "On oxides and fluorides with a U it was mostly too low, and came within a quarter of the measured ordering temperature for 7 of 9 in our first test but only 1 of 11 in a second, where it gave 0.1 to 2 times the measured one, and it was far too high for a ferromagnetic iodide."}, "notes": ["The couplings are from the energies of collinear orders, with the relaxed crystal held. 18 runs were made, in cells of up to 40 atoms. The k-meshes have 24 to 48 points.", "The magnons are from linear spin-wave theory without anisotropy.", "The Curie–Weiss temperature is much rougher than an ordering temperature, and can have the wrong sign where couplings compete.", "A coupling's neighbours are the number of such pairs that an atom of its first site has, on average.", "With the same couplings, quantum spins S would have mean-field and Curie–Weiss temperatures (S + 1)/S times as large as these classical ones.", "With a U the couplings and magnons may still be too strong. Classical spins order too low, which can hide that in the temperature.", "The remaining notes are on the crystal's structure and ground state.", "In our tests on oxides of divalent Mn or Ni, the gap in r²SCAN with a U was mostly too narrow, by up to 1.8 eV.", "r²SCAN+U can choose the wrong magnetic order, or give one to a crystal that really has none."], "values": {"neel_temperature_K": 18, "mean_field_temperature_K": 25, "curie_weiss_temperature_K": -17, "model_keeps_the_order": true, "magnon_bandwidth_meV": 7.0, "fastest_magnon_speed_km_per_s": 4.3, "slowest_magnon_speed_km_per_s": 1.9, "mean_spins_with_what_they_induce_μB": {"Ni": 2.0}, "chief_couplings": [{"pair": "Ni–Ni", "distance_Å": 5.27, "neighbours": 2, "spins": "opposed", "J_meV": -0.54}, {"pair": "Ni–Ni", "distance_Å": 5.42, "neighbours": 4, "spins": "parallel", "J_meV": 0.2}, {"pair": "Ni–Ni", "distance_Å": 5.42, "neighbours": 4, "spins": "opposed", "J_meV": -0.02}, {"pair": "Ni–Ni", "distance_Å": 5.67, "neighbours": 2, "spins": "parallel", "J_meV": 0.15}, {"pair": "Ni–Ni", "distance_Å": 7.58, "neighbours": 2, "spins": "opposed", "J_meV": -0.16}, {"pair": "Ni–Ni", "distance_Å": 7.74, "neighbours": 2, "spins": "opposed", "J_meV": -1.96}]}, "structure": {"cell": {"a": 5.266, "b": 5.668, "c": 9.22, "beta": 124.71}, "sites": [["Y", "4e", 0.2261, 0.0774, 0.7492], ["Ni", "2a", 0, 0, 0], ["Pd", "2d", 0.5, 0, 0.5], ["O", "4e", 0.1304, 0.1909, 0.442], ["O", "4e", 0.2568, 0.6972, 0.4399], ["O", "4e", 0.371, 0.044, 0.2512]], "relaxed_in": "r²SCAN+U (U = 2.4 eV on Ni)", "starting_structure": "a calculated one from the Alexandria database"}, "ground_state": {"method": "r²SCAN+U", "program": "dft", "energy_above_hull_meV_per_atom": 4, "magnetic_order": "antiferromagnetic"}, "notes_on_the_results": {"notes": ["They are fitted to E = −Σ J e·e over pairs of unit vectors, so a positive J favours parallel spins. There are 7 couplings, out to 9.2 Å, which take in those of longer bonds. Of the couplings, 1 is too small to tell from none, and taken as none. The fit has no separate term for one bond within that reach. The fit misses the energies by 0.02 meV per spin, where those energies span 6.1 meV per spin.", "All of one atom's couplings add up to: Ni +6.52 meV. In such a sum each counts as positive where it favours this order. In the model, parallel spins lie 5.4 meV per spin above this order, with the structure held.", "In the model this order is stable against every small turn, so no spiral, canting or other order lies lower."]}, "run_times": {"this_property": ["r²SCAN+U single point, 17 runs (spin-polarised): from 11 s (20 atoms, 48 k-points) to 38 s (40 atoms, 24 k-points) on 16 vCPUs (AMD EPYC), summing to 5.9 min.", "r²SCAN+U single point (20 atoms, 48 k-points, spin-polarised): 29 s on 4 vCPUs (AMD EPYC).", "UppASD, classical Heisenberg Monte Carlo temperature scan with the model's ground state and spin waves (4 spins and 32 couplings per cell, supercells of some thousands of spins): 15 s on 16 vCPUs (Intel Xeon).", "Together these used 1.7 vCPU-hours."]}}